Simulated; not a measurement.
{"formula": "Ti4GeN3", "space_group": "P6_3/mmc", "property": "relaxed structure and formation energy", "method": {"name": "r²SCAN", "program": "dft", "known_error": "On compounds other than oxides and halides in our tests, it missed measured formation enthalpies by 0.06 eV per atom and volumes by 1.6% on average. Its competing phases and elements may have used any of our builds. Put on one zero, their energies agreed within 0.13 meV per atom in nine of ten, but about one magnetic run in fifty ended in another state."}, "notes": ["A learned potential took the relaxation's first steps, and DFT finished it. No distortion of lower symmetry was looked for, except any that an order of spins or orbitals brings, so the crystal may be unstable against one.", "The hull is built from a list of measured and predicted phases of these elements, in the same method. Most of those were relaxed by a learned potential and then loosely by DFT, which in a few left the potential's cell as it was.", "In our tests the cohesive energies of 22 transition metals missed by 0.4 eV per atom on average, and a compound carries its elements' errors in proportion.", "The states at the Fermi level are averaged over about 0.1 eV.", "A label such as Ti1 counts that element's sites, in the structure's order.", "The formation energy is relative to ω-Ti (lower in r²SCAN than its usual form), diamond Ge and N₂ molecules.", "Our list of phases has no other structure of this formula, so none was compared."], "structure": {"cell": {"a": 3.008, "c": 22.652}, "sites": [["Ti", "4e", 0, 0, 0.1582], ["Ti", "4f", "1/3", "2/3", 0.055], ["Ge", "2c", "1/3", "2/3", 0.25], ["N", "2a", 0, 0, 0], ["N", "4f", "1/3", "2/3", 0.6078]], "relaxed_in": "r²SCAN", "before_relaxation": {"source": "a calculated one, made by putting other elements into a structure from the Materials Project or the Crystallography Open Database and relaxing it with the learned potential PET-OMat", "space_group": "P6_3/mmc", "cell": {"a": 3.02, "c": 22.813}, "sites": [["Ti", "4e", 0, 0, 0.1579], ["Ti", "4f", "1/3", "2/3", 0.0546], ["Ge", "2c", "1/3", "2/3", 0.25], ["N", "2a", 0, 0, 0], ["N", "4f", "1/3", "2/3", 0.6078]]}}, "values": {"formation_energy_eV_per_atom": -1.622, "energy_above_hull_meV_per_atom": 10, "cohesive_energy_eV_per_atom": 6.24, "band_gap_eV": 0.0, "states_at_fermi_level_per_eV_per_atom": 0.45, "unenhanced_sommerfeld_coefficient_mJ_per_K2_per_mol_of_atoms": 1.06, "density_g_per_cm3": 5.73, "volume_Å3_per_atom": 11.09, "magnetic_order": "none", "dimensions_of_bonding": 3, "is_polar": false, "nearest_neighbours_Å": {"Ti–N": 2.08, "Ti–Ge": 2.71}, "neighbours": {"Ti1": "3 N at 2.08 Å, 3 Ge at 2.71 Å and 9 Ti (3 at 2.91 and 6 at 3.01 Å)", "Ti2": "6 N (3 at 2.11 and 3 at 2.14 Å) and 12 Ti (3 at 2.91, 6 at 3.01 and 3 at 3.04 Å) [TiN₆ octahedron]", "Ge": "6 Ti at 2.71 Å and 6 Ge at 3.01 Å [anticuboctahedron]", "N1": "6 Ti at 2.14 Å", "N2": "6 Ti (3 at 2.08 and 3 at 2.11 Å)"}, "lowest_mixture_of_other_formulas": [{"formula": "TiN", "space_group": "Fm-3m", "share_of_atoms": 0.688, "formation_energy_eV_per_atom": -1.943, "structure_is_from": "the Materials Project"}, {"formula": "Ti5Ge3N", "space_group": "P6_3/mcm", "share_of_atoms": 0.281, "formation_energy_eV_per_atom": -1.053, "structure_is_by_analogy": true}, {"formula": "Ge", "share_of_atoms": 0.031}], "energy_above_that_mixture_meV_per_atom": 10}, "notes_on_the_results": {"notes": ["Through its 3 N, Ti1 shares edges with 3 Ti, and corners with 9 Ti (Ti–N–Ti 93 to 179°). Through its 6 N, Ti2 shares edges with 12 Ti, and corners with 6 Ti (Ti–N–Ti 179 to 180°). That count leaves out Ge.", "The relaxed crystal is itself among the listed phases, one from OQMD.", "No lower state came from starting with parallel spins."]}, "run_times": {"relaxation_and_ground_state": ["The learned potential PET-MAD, first guess at the structure, which DFT may not use (16 atoms): 16 s on 4 vCPUs (Intel Xeon).", "r²SCAN single point, 5 runs (16 atoms): from 11 s (64 k-points, spin-polarised) to 25 s (288 k-points, spin-polarised, light settings) on 4 vCPUs (AMD EPYC), summing to 95 s.", "r²SCAN relaxation, 2 runs (16 atoms): 10 s (768 k-points, 4 steps) and 11 s (288 k-points, 5 steps) on 16 vCPUs (AMD EPYC).", "r²SCAN single point with band energies (16 atoms, 338 k-points, bands at 122 k-points): 10 s on 16 vCPUs (AMD EPYC).", "Together these used 16 vCPU-minutes."]}}